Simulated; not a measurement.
{"formula": "Sr3AgBiO6", "space_group": "R-3c", "property": "electronic permittivity and Born charges", "method": {"name": "HSE06 perturbation theory, with the ions held, on the structure from r²SCAN", "program": "dft", "known_error": "In our tests of HSE06 on 19 crystals without moments, the electronic permittivity was typically 2% from the measured one, and at worst 35% too low."}, "notes": ["The indices and the reflectance, at normal incidence, hold well below the gap and above the vibrations, and the polarisability is by Clausius and Mossotti's relation. A single permittivity is a mean over directions, and the single index and the reflectance follow from the mean electronic permittivity. The principal indices are listed lowest first, and the birefringence is their spread.", "Tensors have x along a and y in the plane of a and b, and a Born tensor is that of the atom at its site's listed position, with a row for each direction of the field.", "The structure's stability wasn't tested in HSE06.", "The values leave out spin–orbit coupling.", "The remaining notes are on the crystal's structure and ground state.", "r²SCAN puts Cu's and Ag's filled d levels too high, so such a compound's gap is typically 0.8 to 1.5 eV too narrow, and can close."], "structure": {"cell": {"a": 9.912, "c": 12.046}, "sites": [["Ag", "6a", 0, 0, 0.25], ["Sr", "18e", 0.3471, 0, 0.25], ["Bi", "6b", 0, 0, 0], ["O", "36f", 0.0297, 0.1893, 0.4013]], "relaxed_in": "r²SCAN", "starting_structure": "a guess, made by putting other elements into another crystal's structure, and relaxing or resizing it with learned potentials"}, "values": {"electronic_permittivity": 3.86, "refractive_index": 1.97, "principal_refractive_indices": [1.937, 1.937, 2.021], "birefringence": 0.084, "reflectance_below_the_gap": 0.106, "electronic_polarisability_Å3_per_formula_unit": 19.9, "electronic_permittivity_tensor": [[3.75, 0, 0], [0, 3.75, 0], [0, 0, 4.09]], "born_charges_e": [{"site": "Ag", "mean": 1.15, "tensor": [[0.74, 0, 0], [0, 0.74, 0], [0, 0, 1.96]]}, {"site": "Sr", "mean": 2.57, "tensor": [[2.53, 0, 0], [0, 2.74, 0.35], [0, 0.24, 2.45]]}, {"site": "Bi", "mean": 4.32, "tensor": [[4.04, 0.04, 0], [-0.04, 4.04, 0], [0, 0, 4.89]]}, {"site": "O", "mean": -2.2, "tensor": [[-1.87, 0.3, -0.14], [0.2, -2.36, 0.3], [-0.17, 0.35, -2.37]]}]}, "ground_state": {"method": "r²SCAN", "program": "dft", "energy_above_hull_meV_per_atom": 3, "magnetic_order": "none"}, "run_times": {"this_property": ["HSE06 single point (22 atoms, 3×3×3 k-mesh): 22 s on 16 vCPUs (Intel Xeon).", "HSE06 DFPT permittivity and Born charges with their ground state (22 atoms, 3×3×3 k-mesh, further k-points of its own for the field's response): 84 s on 32 vCPUs (Intel Xeon).", "Together these used 51 vCPU-minutes."]}}